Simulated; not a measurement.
{"fragment": "CH2C(O)CHC(CH2)O", "formula": "C5H5O2", "face": "Mo(111)", "about": "Part of a network of reactions for the thermal atomic layer deposition of Mo on itself. The slab was cut from the crystal at rev-vdW-DF2's lattice (a = 3.149 Å), and is 9.7 Å thick, with its lowest 50% of atoms held. In rev-vdW-DF2 its surface energy is 8% above that of the lowest face that was tried, (110). In rev-vdW-DF2's tests of this slab with Cl, CO and an adatom, a finer k-mesh than the energies' moved an energy of adsorption by up to 0.03 eV (1.5%), a wider cell (where the site was the same) by 0.010 eV (0.6%), and more held layers by 0.06 eV (3.7%), where the percentages are of those energies' mean size.", "method": "Plane-wave PAW DFT. rev-vdW-DF2 made the structures and vibrations, from starts that learned potentials proposed, and r²SCAN+rVV10, optB88-vdW and RPBE are single points on those structures. optB88-vdW is close kin to rev-vdW-DF2, so their agreement shows little, and RPBE has no dispersion, so it binds large fragments too weakly. A star marks what is adsorbed. Each fragment is alone in its cell on a clean face, where a film that grows is crowded and rough. Energies are electronic, with no zero-point energy unless they say so. The slab is Mo84, with its lowest 42 atoms held, in a cell of 1.20 nm² by 25 Å, with a dipole correction. Its k-mesh is 2×2 shifted for structures and 3×3 shifted for energies, which are extrapolated from a Gaussian smearing of 0.2 eV. Each energy had a search for lower electronic states. rev-vdW-DF2's also tested for a magnet, and the other methods have spin only where it found one. Free molecules and solids were relaxed in rev-vdW-DF2 too, in cells and meshes of their own, and each method has one cutoff for them and the slab. Atoms count as bonded within 1.22 times the sum of their covalent radii plus 0.1 Å, and hollows of different stacking aren't told apart. Wavenumbers are with the slab held still, so by the reduced mass the stretch of a bond to one of its atoms is too low, by up to about half where that atom is much the lighter.", "search": "The learned potential PET-MAD relaxed 112 starts, which were made by docking it at random sites. It then tried 96 changes to the lowest. Another learned potential relaxed 144 more starts. DFT relaxed 5 of the proposed structures.", "known_errors": ["Against 9 binding energies of H, O and small molecules on Ru, Rh and Ir, derived from measurements, the mean absolute error was 0.33 eV (29% of the mean size) in rev-vdW-DF2, 0.49 (43%) in r²SCAN+rVV10, 0.33 (29%) in optB88-vdW and 0.29 (25%) in RPBE. In rev-vdW-DF2, all of them were too strong. RPBE's error is mostly that of NH₃ and two alkanes, which it binds too weakly or not at all. In rev-vdW-DF2, 7 differences between them of over 0.2 eV (0.61 on average) were 25% off, and 100% had the right sign. So rev-vdW-DF2 missed our pass mark (0.2 eV and 25%, with differences under 50% off and 85% right in sign). Trends between faces are barely tested. No measured case had a halogen, a precursor or a large ligand, or was on Mo or a compound.", "A random 75 early fragments were searched again, about three times as hard and from another seed. In rev-vdW-DF2 that found a state over 0.1 eV lower (3% of a mean formation energy) in 6 of them, by at most 0.8 eV. The larger ones among them had had about 50 to 65 starts on PET-MAD, where later ones have 112."], "first_starts_that_became_something_else_on_PET-MAD": {"cyclo[C(O)CH(C(CH2)(O))CH2]*": 1, "CH2C(O)CHCH2CO*": 1, "cyclo[C(O)CH2CH2C(O)CH]*": 1, "CH2CCHCCH2* + 2 O*": 1}, "formation_energy_eV": {"reaction": "5 CH4(g) + 2 H2O(g) → CH2C(O)CHC(CH2)O* + 9.5 H2(g)", "rev-vdW-DF2": 2.66, "r²SCAN+rVV10": 3.03, "optB88-vdW": 2.57, "RPBE": 5.08, "range": "2.51 eV, 75% of their mean size (0.46 eV without RPBE)", "signs": "agree"}, "in_rev-vdW-DF2": {"bonded": "C to 2 Mo (×3); C to 1 Mo (×2); O to 1 Mo (×2)", "bonds_to_the_slab_Å": {"C1–Mo(s)": [2.44, 2.48], "C4–Mo(s)": [2.55], "O5–Mo(s)": [2.04], "C6–Mo(s)": [2.3], "C8–Mo(s)": [2.51, 2.59], "C9–Mo(s)": [2.38, 2.4], "O12–Mo(s)": [1.98]}, "own_bonds_Å": {"C1–C4": 1.45, "C4–O5": 1.32, "C4–C6": 1.44, "C6–C8": 1.46, "C8–C9": 1.47, "C8–O12": 1.34}, "bader_charge_e": -1.82, "bader_charges_e": {"C1": -0.35, "C4": 0.64, "O5": -1.14, "C6": -0.2, "C8": 0.53, "C9": -0.36, "O12": -1.07}, "work_function_eV": {"clean": 4.27, "with_it": 4.23}, "d_band_centre_of_the_bonded_atoms_when_clean_eV": -0.13, "largest_move_of_a_slab_atom_Å": 0.19, "wavenumbers_cm-1": "89 148 157 189 243 278 323 336 363 415 425 448 523 565 595 648 653 674 832 850 886 921 977 1030 1128 1202 1285 1307 1365 1373 1397 2892 2926 2937 2976 2991", "poses_and_their_eV_above_it_on_the_structures_mesh": [["C to 2 Mo (×3); C to 1 Mo (×2); O to 1 Mo (×2)", 0.0], ["C to 2 Mo (×2); C to 1 Mo (×3); O to 1 Mo (×2)", 0.01], ["C to 1 Mo (×5); O to 2 Mo (×2)", 0.02], ["C to 2 Mo (×3); C to 1 Mo (×2); O to 2 Mo; O to 1 Mo", 0.32]], "structure_Å": "C1 0.00 0.00 1.69; H2 -0.12 1.06 1.95; H3 0.94 -0.40 2.09; C4 -1.20 -0.80 1.86; O5 -2.37 -0.19 1.77; C6 -0.98 -2.22 1.94; H7 -0.04 -2.49 2.46; C8 -1.88 -3.35 1.77; C9 -1.27 -4.68 1.64; H10 -0.26 -4.73 2.08; H11 -1.95 -5.47 2.00; O12 -3.20 -3.26 1.98; Mo(s) -0.48 0.48 -0.70; Mo(s) 0.31 -1.81 0.08; Mo(s) -3.02 0.82 0.13; Mo(s) -1.35 -3.93 -0.62; Mo(s) -3.90 -3.35 0.14; Mo(s) -0.51 -6.33 0.07"}, "run_times": ["a search for a fragment's poses with the learned potential PET-MAD (96 atoms): 568 s on 16 vCPUs (AMD EPYC).", "relaxations with a learned potential, and not DFT (96 atoms): 22 s on one shared H100.", "rev-vdW-DF2 relaxation of a slab, 6 runs (84 to 96 atoms): 71 to 296 s each on 16 vCPUs (AMD EPYC, Intel Xeon).", "rev-vdW-DF2 single point on a slab, with a search for lower electronic states, 4 runs (84 to 96 atoms): 55 to 929 s each on 16 vCPUs (AMD EPYC, Intel Xeon).", "r²SCAN+rVV10 single point on a slab, with a search for lower electronic states, 2 runs (84 to 96 atoms): 183 to 446 s each on 16 vCPUs (AMD EPYC, Intel Xeon).", "optB88-vdW single point on a slab, with a search for lower electronic states, 2 runs (84 to 96 atoms): 81 to 128 s each on 16 vCPUs (AMD EPYC, Intel Xeon).", "RPBE single point on a slab, with a search for lower electronic states, 2 runs (84 to 96 atoms): 93 to 168 s each on 16 vCPUs (Intel Xeon).", "rev-vdW-DF2 force constants of an adsorbate by finite differences in the DFT code, 2 runs (96 atoms): 928 to 1,068 s each on 16 vCPUs (AMD EPYC, Intel Xeon)."]}